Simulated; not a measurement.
{"material": "amorphous Al₀.₉Si₀.₁O₁.₅₅ on monolayer WS₂", "family": "amorphous insulators on monolayer channels", "design": {"channel": "WS2", "host": "Al", "guest": "Si", "share": 0.1, "nitrogen": 0}, "what": "one cell of amorphous Al₀.₉Si₀.₁O₁.₅₅", "formula": "Al44O76Si5", "method": "Quenched from the melt with the learned potential PET-MAD, which also gave the vibrations, and relaxed with its cell in r²SCAN (our DFT code). The gap with vibrations is from one snapshot, so its difference from the gap at rest is noisy. A gap is at Γ. It passes over one filled level for every 20 anions, and up to as many empty ones that are spread over fewer than ten atoms. Our DFT code is version 0.2.0, and VASP is version 6.6.1, in our patched build r10. PET-MAD gives forces in two ways, as the gradient of its energy and by a quicker direct prediction, which needn't agree with it. This cell was quenched with the gradient, and the glasses in the method's own check against measurements with the direct forces. The optical permittivity is from r²SCAN in VASP.", "check_against_measurements": {"summary": "This method failed its check, against 20 barriers for holes by photoemission on MoS₂ and WS₂ of one or more layers. A change of insulator was 1.31 eV off (root mean square), where 0.5 was allowed and predicting no change gives 1.28. The values were 1.0 eV off, and the worst, one each of TiO₂ and ZnO, 2.5 eV. Three changes of channel on silica were 0.95 eV off, against 0.57. Six conduction edges by internal photoemission were from 0.4 eV too low to 1.4 eV too high. These figures are from before hydrogen was tethered to the anions in the melt. The channel's gap, which the barrier for electrons subtracts, is unchecked, as are the density, the permittivity and the bonds.", "properties": {}}, "caveats": ["By our own rule, a cell is partly crystallised if its cations' strongest Bragg peak is over half a perfect crystal's. Glassy ones have 0.15 to 0.4 of it, and some lie between.", "The hybrid's gaps of these glasses can miss those of real films by about 2 eV either way. Silica's is 9.9 eV against a measured 8.9 (Afanas'ev and Stesmans, 2000)."], "quench_ps": 13.8, "partly_crystallised": false, "density_g_cm3": 2.76, "optical_permittivity_zz": 2.531, "gap_ev": {"r2scan": 4.578, "hse06": 5.687, "dielectric_dependent_pbe0": 7.901, "dielectric_dependent_pbe0_with_vibrations": 7.637}, "cations": {"Al": {"anions_around": 4.432, "median_bond_angstrom": 1.8}, "Si": {"anions_around": 4.2, "median_bond_angstrom": 1.623}}, "largest_force_left_ev_angstrom": 0.033, "structure_from_learned_potential": {"lattice_angstrom": [[11.599, 0.0, 0.0], [0.0, 11.599, 0.0], [0.0, 0.0, 11.599]], "sites_fractional": [["O", 0.9341, 0.4624, 0.0461], ["O", 0.9533, 0.0494, 0.387], ["O", 0.2159, 0.9049, 0.046], ["O", 0.5009, 0.3316, 0.7473], ["Al", 0.1452, 0.6783, 0.357], ["O", 0.2225, 0.355, 0.0737], ["Al", 0.3344, 0.6309, 0.8048], ["O", 0.789, 0.6479, 0.0374], ["Al", 0.153, 0.0148, 0.9164], ["O", 0.0037, 0.6601, 0.4159], ["O", 0.6487, 0.8113, 0.1122], ["O", 0.5536, 0.1492, 0.6049], ["Al", 0.4045, 0.4372, 0.8117], ["O", 0.4844, 0.5733, 0.7766], ["Al", 0.202, 0.2672, 0.9406], ["O", 0.1161, 0.1293, 0.5486], ["Al", 0.0543, 0.2461, 0.765], ["Al", 0.1866, 0.7681, 0.102], ["Al", 0.4532, 0.9567, 0.8625], ["Al", 0.6835, 0.1697, 0.3809], ["Al", 0.5421, 0.7062, 0.7888], ["Si", 0.9958, 0.1218, 0.1135], ["Al", 0.8119, 0.3351, 0.5064], ["Al", 0.2602, 0.8687, 0.7546], ["O", 0.111, 0.9091, 0.8009], ["Al", 0.0496, 0.0168, 0.4917], ["Al", 0.6501, 0.1138, 0.9207], ["O", 0.1462, 0.3114, 0.6685], ["Al", 0.0311, 0.5089, 0.4437], ["O", 0.9018, 0.2219, 0.0747], ["O", 0.5138, 0.9508, 0.2523], ["Al", 0.2294, 0.2052, 0.5898], ["O", 0.8681, 0.8062, 0.78], ["O", 0.0307, 0.0391, 0.01], ["O", 0.7251, 0.3479, 0.6379], ["O", 0.0748, 0.3478, 0.8825], ["Al", 0.9919, 0.8741, 0.7171], ["Al", 0.6809, 0.3696, 0.2569], ["O", 0.8405, 0.5971, 0.273], ["O", 0.7631, 0.7652, 0.4675], ["O", 0.5536, 0.8881, 0.4732], ["O", 0.6592, 0.9629, 0.8406], ["Al", 0.5743, 0.9369, 0.1145], ["Al", 0.7223, 0.8312, 0.801], ["O", 0.2306, 0.723, 0.4866], ["O", 0.356, 0.1106, 0.4669], ["O", 0.292, 0.3255, 0.5173], ["O", 0.3142, 0.3054, 0.294], ["O", 0.491, 0.969, 0.7071], ["O", 0.4522, 0.9497, 0.0225], ["O", 0.3398, 0.5303, 0.9236], ["Al", 0.242, 0.2206, 0.1731], ["Al", 0.4212, 0.0493, 0.331], ["O", 0.7072, 0.1604, 0.7787], ["O", 0.5985, 0.5735, 0.505], ["O", 0.8883, 0.8477, 0.2908], ["O", 0.5628, 0.4694, 0.2912], ["O", 0.6422, 0.7575, 0.6851], ["O", 0.302, 0.979, 0.8511], ["Si", 0.256, 0.8657, 0.4781], ["O", 0.3302, 0.3096, 0.8683], ["Al", 0.2625, 0.5082, 0.0525], ["Al", 0.9144, 0.6593, 0.7225], ["Si", 0.8684, 0.9817, 0.3055], ["O", 0.844, 0.3756, 0.868], ["Al", 0.4026, 0.2595, 0.4232], ["O", 0.936, 0.4034, 0.4715], ["O", 0.2984, 0.9152, 0.6053], ["Al", 0.2917, 0.4586, 0.3084], ["O", 0.1386, 0.1506, 0.8424], ["O", 0.384, 0.5166, 0.413], ["O", 0.5104, 0.36, 0.4951], ["O", 0.3516, 0.8982, 0.3825], ["O", 0.1234, 0.5307, 0.5672], ["O", 0.7073, 0.3378, 0.4002], ["O", 0.3497, 0.5233, 0.1801], ["Si", 0.6611, 0.6971, 0.0376], ["O", 0.1299, 0.9042, 0.4459], ["Al", 0.5782, 0.301, 0.6207], ["Al", 0.9759, 0.4615, 0.9008], ["Al", 0.4138, 0.0455, 0.5995], ["Al", 0.4155, 0.2096, 0.7972], ["O", 0.9912, 0.5773, 0.8149], ["O", 0.7478, 0.4223, 0.1354], ["O", 0.154, 0.5204, 0.341], ["Al", 0.8688, 0.7153, 0.358], ["Al", 0.6241, 0.0472, 0.7031], ["O", 0.3365, 0.1495, 0.6836], ["Al", 0.699, 0.9071, 0.4822], ["O", 0.8797, 0.0509, 0.1807], ["O", 0.5019, 0.1147, 0.8758], ["Al", 0.8221, 0.3451, 0.0204], ["O", 0.7367, 0.0076, 0.3635], ["O", 0.0962, 0.1739, 0.1916], ["O", 0.1807, 0.6355, 0.0406], ["Al", 0.7918, 0.2855, 0.7613], ["Al", 0.841, 0.5482, 0.1336], ["O", 0.5624, 0.6049, 0.0719], ["Al", 0.7631, 0.1473, 0.1148], ["O", 0.7346, 0.9861, 0.613], ["O", 0.3019, 0.5003, 0.7122], ["Al", 0.4889, 0.8321, 0.3493], ["O", 0.4143, 0.7853, 0.8234], ["O", 0.9152, 0.2068, 0.7075], ["Si", 0.5186, 0.49, 0.4314], ["O", 0.3308, 0.0881, 0.2141], ["Al", 0.4908, 0.5844, 0.2012], ["O", 0.1776, 0.7642, 0.2464], ["O", 0.5253, 0.169, 0.3617], ["O", 0.8131, 0.5983, 0.6363], ["Al", 0.2233, 0.4261, 0.6125], ["O", 0.6448, 0.7359, 0.8981], ["O", 0.9583, 0.9816, 0.6159], ["Al", 0.3216, 0.0118, 0.0798], ["Al", 0.1498, 0.6723, 0.6127], ["O", 0.4899, 0.6998, 0.2921], ["O", 0.7066, 0.2155, 0.2344], ["O", 0.7095, 0.2367, 0.994], ["Al", 0.8532, 0.0922, 0.6126], ["O", 0.2563, 0.1405, 0.0242], ["O", 0.6681, 0.042, 0.0597], ["O", 0.2332, 0.7175, 0.7304], ["O", 0.7956, 0.1793, 0.5028], ["O", 0.0217, 0.7434, 0.6439], ["Al", 0.6992, 0.6645, 0.5705]]}, "structure_after_r2scan": {"lattice_angstrom": [[11.922, -0.108, -0.146], [-0.108, 11.089, -0.388], [-0.146, -0.388, 11.594]], "sites_fractional": [["O", 0.9497, 0.4784, 0.0469], ["O", 0.9252, 0.0459, 0.4229], ["O", 0.202, 0.8957, 0.0373], ["O", 0.4926, 0.3082, 0.7509], ["Al", 0.1335, 0.693, 0.3638], ["O", 0.218, 0.3485, 0.064], ["Al", 0.3502, 0.6263, 0.8127], ["O", 0.8013, 0.6825, 0.0602], ["Al", 0.1091, 0.0184, 0.943], ["O", 0.9972, 0.6455, 0.408], ["O", 0.6512, 0.832, 0.1293], ["O", 0.5704, 0.1371, 0.595], ["Al", 0.4005, 0.4173, 0.813], ["O", 0.4899, 0.5493, 0.7775], ["Al", 0.1913, 0.259, 0.9267], ["O", 0.1615, 0.0868, 0.4748], ["Al", 0.0476, 0.2375, 0.7485], ["Al", 0.1796, 0.758, 0.0964], ["Al", 0.4593, 0.9355, 0.8516], ["Al", 0.6667, 0.2434, 0.385], ["Al", 0.5607, 0.6823, 0.7965], ["Si", 0.9823, 0.1267, 0.1362], ["Al", 0.8064, 0.3947, 0.5304], ["Al", 0.2254, 0.8712, 0.78], ["O", 0.0884, 0.9014, 0.8286], ["Al", 0.0517, 0.9945, 0.4849], ["Al", 0.6473, 0.1148, 0.9275], ["O", 0.1492, 0.2627, 0.6487], ["Al", 0.0426, 0.4958, 0.441], ["O", 0.9041, 0.2384, 0.1041], ["O", 0.49, 0.9624, 0.262], ["Al", 0.2535, 0.1741, 0.5556], ["O", 0.8691, 0.8012, 0.7617], ["O", 0.9944, 0.0293, 0.0301], ["O", 0.7223, 0.367, 0.6593], ["O", 0.0893, 0.3604, 0.8578], ["Al", 0.9919, 0.8775, 0.7121], ["Al", 0.7211, 0.439, 0.2603], ["O", 0.8194, 0.5781, 0.2773], ["O", 0.7606, 0.7645, 0.4685], ["O", 0.5513, 0.9132, 0.4799], ["O", 0.682, 0.9678, 0.843], ["Al", 0.5595, 0.9467, 0.1265], ["Al", 0.7356, 0.8257, 0.8135], ["O", 0.2276, 0.7047, 0.5027], ["O", 0.3852, 0.1287, 0.4414], ["O", 0.2974, 0.3233, 0.5243], ["O", 0.298, 0.3036, 0.2878], ["O", 0.5061, 0.958, 0.7008], ["O", 0.4528, 0.9333, 0.0181], ["O", 0.3543, 0.5219, 0.9302], ["Al", 0.2315, 0.2172, 0.164], ["Al", 0.4289, 0.1028, 0.2945], ["O", 0.6939, 0.174, 0.7835], ["O", 0.5821, 0.5971, 0.5096], ["O", 0.8962, 0.8394, 0.2971], ["O", 0.5806, 0.4966, 0.2825], ["O", 0.6574, 0.7404, 0.698], ["O", 0.3132, 0.9724, 0.8606], ["Si", 0.2336, 0.8554, 0.5076], ["O", 0.3193, 0.2807, 0.8547], ["Al", 0.2673, 0.5021, 0.0474], ["Al", 0.9156, 0.6498, 0.7018], ["Si", 0.8544, 0.9758, 0.3123], ["O", 0.8644, 0.3631, 0.8731], ["Al", 0.4034, 0.2984, 0.4208], ["O", 0.9348, 0.4002, 0.465], ["O", 0.2139, 0.9043, 0.637], ["Al", 0.2946, 0.4637, 0.3016], ["O", 0.0969, 0.1395, 0.8462], ["O", 0.4135, 0.468, 0.3977], ["O", 0.5331, 0.3551, 0.5097], ["O", 0.3507, 0.9, 0.4594], ["O", 0.1198, 0.5111, 0.5781], ["O", 0.6997, 0.4168, 0.4181], ["O", 0.3526, 0.5262, 0.177], ["Si", 0.6698, 0.7113, 0.0519], ["O", 0.1147, 0.8598, 0.4326], ["Al", 0.5856, 0.2931, 0.6375], ["Al", 0.9881, 0.4662, 0.9007], ["Al", 0.4531, 0.0284, 0.5627], ["Al", 0.4107, 0.1768, 0.7866], ["O", 0.9721, 0.5729, 0.8062], ["O", 0.7537, 0.4411, 0.1123], ["O", 0.1624, 0.5214, 0.3473], ["Al", 0.8659, 0.7068, 0.3662], ["Al", 0.6395, 0.0417, 0.6996], ["O", 0.3506, 0.1134, 0.6548], ["Al", 0.6948, 0.9115, 0.4735], ["O", 0.871, 0.0624, 0.2045], ["O", 0.5017, 0.1035, 0.8818], ["Al", 0.8358, 0.3462, 0.0205], ["O", 0.7265, 0.9865, 0.3503], ["O", 0.0944, 0.1698, 0.2043], ["O", 0.1752, 0.6194, 0.0245], ["Al", 0.7953, 0.2827, 0.7599], ["Al", 0.8513, 0.5628, 0.1256], ["O", 0.5732, 0.6148, 0.0797], ["Al", 0.756, 0.168, 0.1353], ["O", 0.7497, 0.9958, 0.5994], ["O", 0.2966, 0.4879, 0.7219], ["Al", 0.4634, 0.8522, 0.3649], ["O", 0.4418, 0.7683, 0.8289], ["O", 0.9094, 0.2149, 0.6818], ["Si", 0.553, 0.4798, 0.4269], ["O", 0.3391, 0.0993, 0.1726], ["Al", 0.4923, 0.5949, 0.2013], ["O", 0.1755, 0.7488, 0.2394], ["O", 0.5268, 0.2237, 0.3252], ["O", 0.8186, 0.5753, 0.6004], ["Al", 0.2141, 0.4019, 0.6238], ["O", 0.6612, 0.7316, 0.9087], ["O", 0.9769, 0.992, 0.6172], ["Al", 0.3184, 0.0032, 0.0357], ["Al", 0.1585, 0.6589, 0.6312], ["O", 0.4665, 0.7158, 0.2951], ["O", 0.7304, 0.2697, 0.2533], ["O", 0.727, 0.233, 0.9988], ["Al", 0.8581, 0.1049, 0.5621], ["O", 0.2185, 0.1251, 0.011], ["O", 0.6456, 0.0652, 0.0836], ["O", 0.2357, 0.7108, 0.7588], ["O", 0.7728, 0.2178, 0.4914], ["O", 0.029, 0.7337, 0.6433], ["Al", 0.7015, 0.6642, 0.5683]]}, "run_times": ["r²SCAN and HSE06 on the channel in our DFT code, 2 runs (3 to 12 atoms): 22 to 28 s each on 16 vCPUs (AMD EPYC, Intel Xeon).", "melt and quench of the film with PET-MAD, 16 runs (147 atoms): 881 to 2,013 s each on 4 vCPUs (Intel Xeon).", "relaxation of the sheet on the film with PET-MAD and D3, 16 runs (183 atoms): 630 to 2,398 s each on 4 vCPUs (AMD EPYC).", "r²SCAN+rVV10 relaxation of the stack in our DFT code, 16 runs (183 atoms): 53 to 1,229 s each on 16 vCPUs (AMD EPYC, Intel Xeon).", "melt, quench and vibrations of the glass with PET-MAD, on its energy's gradient, 6 runs (125 atoms): 4,463 to 4,611 s each on 4 vCPUs (AMD EPYC).", "r²SCAN relaxation of the glass in our DFT code, 6 runs (125 atoms): 143 to 1,448 s each on 16 vCPUs (AMD EPYC, Intel Xeon).", "levels of the glass in our DFT code, once with HSE06 and twice with dielectric-dependent PBE0, 6 runs (125 atoms): 157 to 767 s each on 16 vCPUs (AMD EPYC, Intel Xeon)."]}